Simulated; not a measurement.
{"formula": "K3Ag3P2", "space_group": "R-3m", "property": "spin–orbit splittings at the band edges", "method": {"name": "r²SCAN with spin–orbit coupling", "program": "dft", "known_error": "In our tests on 11 semiconductors with no atom heavier than tellurium, r²SCAN's split-off energies were typically 5% under the measured ones (in Carrier and Wei, arXiv:cond-mat/0403409), while its gaps are usually too narrow, and its spin splittings have had only one test against measurement (Sakano et al., arXiv:1205.3005)."}, "notes": ["The bands, and so the gap, were made self-consistent with spin–orbit coupling, with no atom moved.", "The crystal has an inversion, which with time reversal keeps every level twofold, so no band's spins are split.", "Coordinates of k are in the reciprocal axes of the conventional cell.", "The remaining notes are on the crystal's structure and ground state.", "The gap in r²SCAN+rVV10 is typically 20 to 30% too narrow, by our tests."], "structure": {"cell": {"a": 5.868, "c": 20.694}, "sites": [["K", "3a", 0, 0, 0], ["K", "6c", 0, 0, 0.4068], ["Ag", "9d", 0.5, 0, 0.5], ["P", "6c", 0, 0, 0.2524]], "relaxed_in": "r²SCAN+rVV10", "starting_structure": "a calculated one, made by putting other elements into a structure from the Materials Project or the Crystallography Open Database and relaxing it with the learned potential PET-OMat"}, "values": {"r²SCAN_gap_without_the_coupling_eV": 1.37, "r²SCAN_gap_with_the_coupling_eV": 1.34, "valence_top_at": "zone-boundary point k = (0, 0, 1.5)", "conduction_bottom_at": "zone-boundary point k = (0, 0, 1.5)", "valence_spin_splitting_meV": 0, "valence_spin_splitting_coefficient_α_eV_Å": 0, "conduction_spin_splitting_meV": 0, "conduction_spin_splitting_coefficient_α_eV_Å": 0}, "ground_state": {"method": "r²SCAN+rVV10", "program": "dft", "energy_above_hull_meV_per_atom": 0, "magnetic_order": "none"}, "notes_on_the_results": {"notes": ["Without the coupling, neither edge is a threefold level that lies clear of the other bands, so no split-off energy is given."]}, "run_times": {"this_property": ["r²SCAN single point, 2 runs (8 atoms): 9 s (4×4×4 k-mesh) and 9 s (196 k-points) on 4 vCPUs (Intel Xeon).", "r²SCAN single point with band energies, 2 runs (8 atoms, 4×4×4 k-mesh): 6 s (bands at 12 k-points) and 18 s (bands at 48 k-points) on 4 vCPUs (Intel Xeon).", "r²SCAN+SOC single point with band energies (8 atoms, 4×4×4 k-mesh, with a search for the band edges over many further k-points): 5 s on 16 vCPUs (AMD EPYC).", "Together these used 4.1 vCPU-minutes."]}}